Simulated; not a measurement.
{"fragment": "SiI2N(C(CH3)(NCH3))(CH3)", "formula": "SiC4H9N2I2", "face": "CsCl-type RuSi(110)", "about": "Part of a network of reactions for the thermal atomic layer deposition of RuSi on itself. The slab was cut from the crystal at rev-vdW-DF2's lattice (a = 2.931 Å), and is 6.3 Å thick, with its lowest 50% of atoms held and Ru and Si outermost. In rev-vdW-DF2 it had the lowest surface energy of 8 endings of 5 low-index faces that aren't polar, each in its smallest cell, at chemical potentials midway between those of the film's equilibria with its two neighbouring solids. In rev-vdW-DF2's tests of this slab with Cl, CO and an adatom, a finer k-mesh than the energies' moved an energy of adsorption by up to 0.03 eV (1.5%), a wider cell (where the site was the same) by 0.02 eV (1.1%), and more held layers by 0.04 eV (2.2%), where the percentages are of those energies' mean size. The film is taken to be this form of the crystal, though it may grow in another, or be amorphous.", "method": "Plane-wave PAW DFT. rev-vdW-DF2 made the structures and vibrations, from starts that learned potentials proposed, and r²SCAN+rVV10, optB88-vdW and RPBE are single points on those structures. optB88-vdW is close kin to rev-vdW-DF2, so their agreement shows little, and RPBE has no dispersion, so it binds large fragments too weakly. A star marks what is adsorbed. Each fragment is alone in its cell on a clean face, where a film that grows is crowded and rough. Energies are electronic, with no zero-point energy unless they say so. The slab is Ru32Si32, with its lowest 32 atoms held, in a cell of 0.97 nm² by 25 Å, with a dipole correction. Its k-mesh is 2×2 shifted for structures and 3×3 for energies, which are extrapolated from a Gaussian smearing of 0.2 eV. Each energy had a search for lower electronic states. rev-vdW-DF2's also tested for a magnet, and the other methods have spin only where it found one. Free molecules and solids were relaxed in rev-vdW-DF2 too, in cells and meshes of their own, and each method has one cutoff for them and the slab. Atoms count as bonded within 1.22 times the sum of their covalent radii plus 0.1 Å, and hollows of different stacking aren't told apart. Wavenumbers are with the slab held still, so by the reduced mass the stretch of a bond to one of its atoms is too low, by up to about half where that atom is much the lighter.", "search": "The learned potential PET-MAD relaxed 112 starts, which were made by docking it at random sites. It then tried 96 changes to the lowest. Another learned potential relaxed 144 more starts. DFT relaxed 5 of the proposed structures.", "known_errors": ["Against 9 binding energies of H, O and small molecules on Ru, Rh and Ir, derived from measurements, the mean absolute error was 0.33 eV (29% of the mean size) in rev-vdW-DF2, 0.49 (43%) in r²SCAN+rVV10, 0.33 (29%) in optB88-vdW and 0.29 (25%) in RPBE. In rev-vdW-DF2, all of them were too strong. RPBE's error is mostly that of NH₃ and two alkanes, which it binds too weakly or not at all. In rev-vdW-DF2, 7 differences between them of over 0.2 eV (0.61 on average) were 25% off, and 100% had the right sign. So rev-vdW-DF2 missed our pass mark (0.2 eV and 25%, with differences under 50% off and 85% right in sign). Trends between faces are barely tested. No measured case had a halogen, a precursor or a large ligand, or was on Mo or a compound.", "A random 75 early fragments were searched again, about three times as hard and from another seed. In rev-vdW-DF2 that found a state over 0.1 eV lower (3% of a mean formation energy) in 6 of them, by at most 0.8 eV. The larger ones among them had had about 50 to 65 starts on PET-MAD, where later ones have 112."], "first_starts_that_became_something_else_on_PET-MAD": {"SiIN(C(CH3)(NCH3))(CH3)* + I*": 33, "[CH3][N]1[C]2([CH3])[N]([CH3])[Si]12[I]* + I*": 9, "[CH3][N]1[Si]2[N]([CH3])[C]12[CH3]* + 2 I*": 4, "cyclo[C(CH3)N(CH3)SiN(CH3)]* + 2 I*": 2, "others": 5}, "formation_energy_eV": {"reaction": "4 CH4(g) + 2 NH3(g) + SiH4(g) + 2 HI(g) → SiI2N(C(CH3)(NCH3))(CH3)* + 9.5 H2(g)", "rev-vdW-DF2": 0.04, "r²SCAN+rVV10": 0.49, "optB88-vdW": -0.22, "RPBE": 3.28, "range": "3.50 eV, 347% of their mean size (0.71 eV without RPBE)", "signs": "differ"}, "in_rev-vdW-DF2": {"bonded": "N to 1 Si; Si to 1 Ru; I to 1 Ru", "bonds_to_the_slab_Å": {"N5–Si(s)": [1.91], "Si16–Ru(s)": [2.29], "I17–Ru(s)": [2.8]}, "own_bonds_Å": {"C1–N5": 1.47, "N5–C6": 1.34, "C6–C7": 1.5, "C6–N11": 1.35, "N11–C12": 1.47, "N11–Si16": 1.85, "Si16–I17": 2.83, "Si16–I18": 2.54}, "bader_charge_e": -0.27, "bader_charges_e": {"C1": 0.3, "N5": -1.36, "C6": 1.01, "C7": 0.01, "N11": -1.41, "C12": 0.31, "Si16": 1.36, "I17": -0.3, "I18": -0.48}, "work_function_eV": {"clean": 5.14, "with_it": 3.99}, "d_band_centre_of_the_bonded_atoms_when_clean_eV": -1.33, "largest_move_of_a_slab_atom_Å": 0.66, "poses_and_their_eV_above_it_on_the_structures_mesh": [["N to 1 Si; Si to 1 Ru; I to 1 Ru", 0.0], ["N to 1 Ru; Si to 1 Ru; I to 1 Ru", 0.06], ["N to 1 Ru and 1 Si; C to 1 Ru; Si to 1 Ru; I to 1 Ru", 0.39]], "structure_Å": "C1 0.00 0.00 3.15; H2 -0.18 -0.11 4.23; H3 -0.07 -0.99 2.68; H4 1.02 0.39 2.96; N5 -1.04 0.84 2.54; C6 -1.45 1.94 3.20; C7 -0.55 2.64 4.18; H8 0.34 2.04 4.42; H9 -1.07 2.91 5.10; H10 -0.20 3.58 3.71; N11 -2.66 2.46 2.94; C12 -3.00 3.78 3.48; H13 -3.84 4.20 2.91; H14 -3.30 3.71 4.54; H15 -2.16 4.47 3.38; Si16 -3.93 1.34 2.18; I17 -6.35 2.74 2.65; I18 -4.21 -0.34 4.05; Si(s) -1.23 0.68 0.65; Ru(s) -3.65 0.79 -0.03; Ru(s) -7.02 3.14 -0.04"}, "run_times": ["a search for a fragment's poses with the learned potential PET-MAD (82 atoms): 608 s on 16 vCPUs (AMD EPYC).", "relaxations with a learned potential, and not DFT (82 atoms): 41 s on one shared H100.", "rev-vdW-DF2 relaxation of a slab, 6 runs (64 to 82 atoms): 22 to 232 s each on 16 vCPUs (AMD EPYC, Intel Xeon).", "rev-vdW-DF2 single point on a slab, with a search for lower electronic states, 4 runs (64 to 82 atoms): 13 to 227 s each on 16 vCPUs (AMD EPYC).", "r²SCAN+rVV10 single point on a slab, with a search for lower electronic states, 2 runs (64 to 82 atoms): 79 to 112 s each on 16 vCPUs (AMD EPYC).", "optB88-vdW single point on a slab, with a search for lower electronic states, 2 runs (64 to 82 atoms): 22 to 34 s each on 16 vCPUs (AMD EPYC).", "RPBE single point on a slab, with a search for lower electronic states, 2 runs (64 to 82 atoms): 19 to 33 s each on 16 vCPUs (AMD EPYC).", "rev-vdW-DF2 force constants of an adsorbate by finite differences in the DFT code, 3 runs (82 atoms): 496 to 678 s each on 16 vCPUs (AMD EPYC, Intel Xeon)."]}